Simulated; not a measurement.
{"formula": "Ba2BiInSe5", "space_group": "Cmc2_1", "property": "point defect", "of": {"defect": "Ba vacancy", "site": ["Ba", "4a", 0, 0.129, 0.3735]}, "method": {"name": "DD-RSH-CAM supercell at one k-point, with the atoms held where r²SCAN+rVV10 left them after a search in PBEsol, and corrected for its size", "program": "VASP 6.6.1, with our DFT code for the band gap and the permittivities, and pydefect 0.10.1 for the correction", "known_error": "This sort of defect wasn't checked systematically, but donors' levels deeper than 0.1 eV were 0.4 eV from measured ones on average, and anion vacancies' 0.2 eV."}, "notes": ["Charges from +4 to −2 were calculated, in a supercell of 54 atoms whose images lie 11.5 Å apart. There, at one mean-value k-point, away from Γ, VASP relaxed 43 defect structures with PBEsol, and then, with r²SCAN+rVV10, the best at each charge that the defect held. A relaxation stops, often at its first step in the second functional, once it is predicted to gain under 4 meV more in the first or 8 meV in the second, and that gain is counted. One that runs out of steps may have up to 50 meV left. The size correction (after Kumagai and Oba) uses a static permittivity of 16 to 37 by axis. Of two sites it is on the one that is lowest at a charge of −2, by 0.02 eV in PBEsol. Its other charges were started only there, and on another site its levels may differ.", "VASP then ran DD-RSH-CAM on six of the defect's structures and on the perfect cell, with the atoms held. Those are the states that were stable in r²SCAN or might become so, and the hybrid hasn't tested any other charge. The valence-band top is the perfect cell's highest level, moved by r²SCAN's step from its k-point to the true top, and the gap of 2.0 eV is DD-RSH-CAM's by our DFT code. These values leave out spin–orbit coupling, which narrows the ground state's gap by 0.10 eV. DD-RSH-CAM's share of exact exchange falls from 100% at short range to 14% at long range, which is the inverse of the crystal's electronic permittivity, and is half way between at 0.4 Å."], "caution": "Some of these results are doubtful; see the notes after them.", "values": {"host_band_gap_eV": 2.03, "stable_charges": [4, 2, -2], "further_charges_may_be_stable": true, "transition_levels": [{"charges": "+4/+2", "above_valence_band_eV": 0.16, "below_conduction_band_eV": 1.87}, {"charges": "+2/-2", "above_valence_band_eV": 0.74, "below_conduction_band_eV": 1.29}]}, "structure": {"cell": {"a": 4.325, "b": 19.093, "c": 13.23}, "sites": [["Ba", "4a", 0, 0.1134, 0], ["Ba", "4a", 0, 0.129, 0.3735], ["Bi", "4a", 0, 0.2163, 0.6632], ["In", "4a", 0, 0.442, 0.2438], ["Se", "4a", 0, 0.045, 0.6322], ["Se", "4a", 0, 0.2847, 0.0177], ["Se", "4a", 0, 0.3125, 0.32], ["Se", "4a", 0, 0.3585, 0.6843], ["Se", "4a", 0, 0.4957, 0.914]], "relaxed_in": "r²SCAN+rVV10", "starting_structure": "a measured one from the Crystallography Open Database"}, "ground_state": {"method": "r²SCAN+rVV10", "program": "our DFT code", "energy_above_hull_meV_per_atom": 0, "magnetic_order": "none"}, "notes_on_the_results": {"notes": ["As the Fermi level rises through the gap, the defect's charge goes from +4 to +2, then −2. (+4/+2) lies 0.16 eV above the valence-band top and 1.87 eV below the conduction-band bottom. It takes more than one electron at once, and there the charge +3 lies at most 0.16 eV higher (which is what a free hole adds to the charge of +2), so the size of any negative U isn't known. (+2/−2) lies 0.74 eV above the valence-band top and 1.29 eV below the conduction-band bottom. It takes more than one electron at once (negative U), and there the charge +1 lies 0.95 eV higher, 0 lies 0.01 eV higher and −1 lies 0.51 eV higher.", "Counting from the valence-band top, the study from r²SCAN+rVV10's energies, in HSE06's gap of 1.8 eV, has (+2/−2) at 0.51 eV. That puts (+2/−2) 1.27 eV below HSE06's conduction-band bottom.", "At a charge of −2, its 8 nearest Se (at first 3.26 to 3.78 Å away) move by under 0.05 Å on average. At a charge of +2, one Se atom nearby moves 4.2 Å, into the empty site, and then has 4 Se at 2.59 to 2.79 Å. At a charge of +4, one Se atom nearby moves 4.7 Å, into the empty site, and then has 3 Se at 2.40 to 2.80 Å, and 5 atoms have between them formed 4 Se–Se bonds of 2.40 to 2.80 Å.", "At a charge of +4, DD-RSH-CAM leaves a force of 0.7 eV/Å, net of any in the perfect cell, on an atom, so that state might gain up to some tenths of an eV by relaxing.", "At a charge of 0 or above, the vacancy's holes can bond the anions around it in many ways. So further starting structures brought those anions together, or moved one towards the empty site. The most promising new structures, if any, were also relaxed in r²SCAN+rVV10, and count where it finds them clearly lower. A still lower one isn't ruled out. That near the valence-band top, and at so high a charge, (+4/+2) may not lie in the gap at all, given the error of the correction for the cell's size.", "At a charge of +2 and +4 it has in effect become Se on Ba's site beside a vacancy of Se. No barrier to that change was calculated, so a plain vacancy may persist, with other levels. Only the nearest neighbours are listed, so longer bonds may be left out.", "The remaining notes are on the crystal's structure and ground state.", "Spin–orbit coupling narrows the gap in r²SCAN+rVV10 little, if at all. In our tests on such compounds of Pb, Bi or Po, that gap was typically 20 to 30% narrower than HSE06's, which may itself be too wide."]}, "run_times": {"this_property": ["Our DFT code, r²SCAN DFPT permittivity and Born charges with their ground state (18 atoms, 40 k-points, further k-points of its own for the field's response): 96 s on 16 vCPUs (AMD EPYC).", "Our DFT code, RPA@r²SCAN dielectric matrix at one q-point with its ground state (18 atoms, 3 k-points, 2,279 empty bands, 100 eV screening cutoff): 3.8 min on 16 vCPUs (AMD EPYC).", "Our DFT code, DD-RSH-CAM single point (18 atoms, 24 k-points): 1.9 min on 32 vCPUs (AMD EPYC).", "Our DFT code, DD-RSH-CAM's screened stand-in single point with band energies (18 atoms, 24 k-points, bands at 1 k-point): 3.4 min on 32 vCPUs (AMD EPYC).", "Our DFT code, r²SCAN single point, 2 runs (18 atoms): 53 s (20 k-points) and 2.5 min (80 k-points) on 4 vCPUs (Intel Xeon).", "Our DFT code, r²SCAN single point with band energies (18 atoms, 20 k-points, bands at 48 k-points): 37 s on 16 vCPUs (AMD EPYC).", "Our DFT code, r²SCAN single point with band energies, 3 runs (18 atoms): from 70 s (20 k-points, bands at 6 k-points) to 82 s (60 k-points, bands at 4 k-points) on 4 vCPUs (Intel Xeon), summing to 3.9 min.", "Our DFT code, HSE06 single point with band energies (18 atoms, 24 k-points, bands at 1 k-point): 3.5 min on 32 vCPUs (AMD EPYC).", "Our DFT code, r²SCAN DFPT Γ-point phonons, permittivity and Born charges with their ground state (18 atoms, 40 k-points, further k-points of its own for the field's response): 18 min on 4 vCPUs (Intel Xeon 6975P-C).", "pydefect, finite-size charge corrections, 47 runs: 1 to 6 s each on 4 vCPUs, summing to 2.0 min.", "Its runs, timed or not, include those on the perfect crystal, and the semilocal search for the defect's structures."]}}